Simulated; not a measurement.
{"title": "A matched pair for the selective deposition of Mn: Mn(EtCp)₂, with BuSH as the inhibitor, on TiN(100) and on Si₃N₄", "precursor": "Mn(EtCp)₂ [bis(ethylcyclopentadienyl)manganese]", "inhibitor": "BuSH [butanethiol]", "co-reactant": "H₂ [hydrogen]", "series": ["Selective deposition: each precursor, after BuSH [butanethiol], on two surfaces. The first is bare TiN(100), and the second is amorphous Si₃N₄ with 4.3 NH₂ and 4.3 NH per nm²"], "method": "Plane-wave PAW DFT, on periodic slabs. Learned potentials quenched any glass and proposed the poses and paths, and r²SCAN+rVV10 refined the lowest, so it gives the structures, bond lengths and charges. The other functionals' energies are single points on those structures, with hybrids only where the slab has a gap. A lower pose or path may exist, and only a few sorts of first reaction were searched. On a layer those were up to three sorts at what is left of the surface, and one attack on the inhibitor.", "known_errors": "Such calculations failed our test of whether they predict a measured selectivity. A kinetic rule, which we fixed beforehand, turned their energies into a call of growth on one surface, on the other, or with no selectivity. It was right for 22 of 50 published cases (44%), where always saying “no selectivity” is right for 25. Of the 25 selective cases it got 6 and had 3 backwards, and it called 9 of the other 25 selective. Where all the functionals agreed it was right for 19 of 38. On 24 further cases it got 11, as does that same guess. This tests the slabs, the energies and that rule together, and says nothing of any one energy's accuracy. The simpler comparisons of rates that are given here weren't tested themselves, and neither they nor the methods' agreement should be read as a forecast of whether or where a film grows. Each surface is one small, ideal patch, which is taken to stay as it is. A rate is that of the most reactive site that was found, however scarce, so a face with few such sites can seem as reactive as one with many. Steps, grain boundaries, dirt, later reactions, the precursor's decomposition in the gas and the growth of nuclei are left out, so a ratio of first steps' rates isn't a film's selectivity. This method's transition states missed our check against measurements: r²SCAN+rVV10 put 18 of 19, mostly of small molecules on silicon and metals, lower against the gas than experiments do, and was off by 0.38 eV on average (76% of their mean size, or 3.7 decades in a rate at 250 °C), and rev-vdW-DF2 by 0.30 eV (59%). A second check judged r²SCAN+rVV10's mean errors by pass marks that we fixed beforehand. Its measurements are mostly of small molecules, and its desorptions mostly of weakly bound ones, near 200 K. The 55 free-energy barriers to desorption from metals were 22% off, mostly too high, which passes, but is no better than guessing one value for all (rev-vdW-DF2 was 30% off, mostly too low, and misses). Without Au and Ag r²SCAN+rVV10's error is 32%, which would miss. The 31 on bare oxides and graphite were 18% off, which passes (rev-vdW-DF2 was 29% off, and misses). The 20 prefactors of desorption were 1.5 decades off, mostly too high, which only just passes, but is no better than guessing one value for all. The 16 free-energy barriers to a first reaction on metals were 26% off, mostly too low, which misses (rev-vdW-DF2 was 26% off, mostly too low, and misses). The 14 free-energy barriers to a layer's decomposition on metals were 51% off, mostly too high, which misses, and is no better than guessing one value for all (rev-vdW-DF2 was 50% off, and misses). The worst was four times too high, in a perfect layer that left its fragments no free site, and 3 more layers gave no value. The 10 chances that a precursor reacts at a collision were 4.2 decades off, too high in 8, which misses, and is no better than guessing one value for all (rev-vdW-DF2 was 4.0 decades off, too high in 8, and misses). About half of those references are our estimates from the dose that saturates a face, whereas the calculation is for its best site. The 12 chances that H₂ or CH₄ reacts at a collision with a metal were 1.6 decades off, too high in 12, which passes (rev-vdW-DF2 was 1.0 decades off, too high in 10, and passes). The 43 full layers' densities were 27% off, which misses. On metals the outcome was right for 42 of 43 molecules that react on heating, and 18 of 27 that leave whole, which misses. Another 5 of its slowest cases hadn't ended. No rate was checked for a precursor of Mo, Ru or Hf, on a native oxide, or for any precursor on a layer. The Si₃N₄ slab isn't in its lowest form. The values here count from the slab as it was prepared, unless they say otherwise.", "definitions": "Energies are electronic ones, in eV, with no zero-point term. A binding energy, a top and a reaction energy count from the surface and the molecule apart, and are negative where they lie lower. A reaction's top is its highest saddle, or what stands in for one, and its products may lie higher still. Its barrier is that top above the whole molecule's bound state, as it's given. No barrier was searched between that state and the gas or a path's start, so the desorption barrier is taken as the binding's size. A reaction's values are those of the site where its path was followed, and its product may lie lower at another. A table of the fastest reaction's rates takes each method's own fastest at each temperature. But on a layer each reaction's way in from the gas was followed too, and gives the top where it's the harder step. A layer's loss counts from the intact layer, with any co-reactant apart. It's that of one of the better-held molecules, so a weaker one may go sooner, and the last ones later. A method that has no value for it is given r²SCAN+rVV10's in the fates. Those and the uptakes are a freshly dosed layer's, before any co-reactant. A star marks what is bound to the surface, and ·H a molecule or ligand that has taken up a hydrogen.", "rates": {"about": "Rates are by transition-state theory, from each named method's energies on r²SCAN+rVV10's structures, with a value for each temperature. The spread is the range of the methods' logarithms. rev-vdW-DF2 and optB88-vdW are close kin, so their agreement shows little. Gases are ideal, with their translation, rigid rotation, symmetry number and spin. Calculated vibrations are r²SCAN+rVV10's harmonic ones, of the whole molecule and of the surface's light atoms that it engages. A small imaginary one counts as real, and any under 50 cm⁻¹ is raised to that. Estimated vibrations come from a rule of ours, which turns a gas's rigid motions into soft vibrations and is fitted to calculated ones, so their prefactors are only typical ones. On 919 calculated states, most of them outside that fit, it misses the free energy's thermal part by 12% on average (about 13-fold in a rate at 280 °C), and by far more with bulky ligands, so it's shifted to match a like calculated state where there is one. For a bulky precursor that is bonded or reacting on an insulator's layer, that shift instead comes from fits of ours to how tightly its structure is held, made on about 4,000 calculated states. With each face left out in turn, they miss those states' thermal part by 5% on average (about threefold in a rate at 250 °C). They're less sure in the most crowded states, and at a top that is no saddle. On a conductor's layer the same fits are used, and are less sure, since they were made on insulators. They're corrected there by half of their mean miss on the clean face, for that precursor or else for others. Every site is taken to cover 0.2 nm², to match the calculated one, to ignore its neighbours and to trap each molecule that strikes it while it's empty. Desorption follows from that by detailed balance. “At once” marks a constant over kT/h, about 10¹³ s⁻¹, where this theory fails and no spread is given. A reaction's rate is how fast an unreacted site is converted for good, if that were its only reaction. A product can fall back until its by-product leaves, or until a further step uses it up, which is assumed to take a second. Only the time that a site spends unreacted is counted, so a rate can exceed that step's. A layer's group that leaves as a molecule counts as lost only once it's in the gas. An H atom that splits off an arriving molecule on a metal is assumed not to return. The rate includes the wait for a molecule, so it can't exceed the collisions, and methods that all reach that limit may still differ on the barrier. Tunnelling, other conformers and a weakly bound molecule's free gliding are left out, so the spread isn't the whole error. These are single steps on an ideal face, and not rates of growth.", "celsius": [150, 250, 350], "pressures_Pa": {"precursor": 10, "inhibitor": 100, "co-reactant": 100}}, "surfaces": {"TiN(100)": {"is": "bare TiN(100)", "work_function_eV": {"r²SCAN+rVV10": 2.79}}, "Si₃N₄": {"is": "amorphous Si₃N₄ with 4.3 NH₂ and 4.3 NH per nm²", "note": "This is one patch of 1.2 nm² of one glass, whose sites differ from each other and from other patches'. Its top has tetrahedra that share an edge, which may be unusually reactive.", "slab's_band_edges_from_the_vacuum_eV": {"r²SCAN+rVV10": {"highest_filled": -4.53, "lowest_empty": -0.76}, "HSE06-D3(BJ)": {"highest_filled": -5.15, "lowest_empty": -0.75}}}}, "precursor_on_the_clean_surfaces": {"TiN(100)": {"cell": "1.16 nm², 104 atoms before the gas, 3×3 k-points and 510 eV", "doubts": ["Some of these results are doubtful; see the notes after them."], "whole_molecule": {"held_by": "1 bond between its Mn and the face's N and 1 bond between its C and the face's Ti", "shortest_distances_Å": {"its Mn to the face's N": 1.99, "its C to the face's Ti": 2.59}, "its_most_stretched_bond": "Mn–C, by 91%", "bader_charge_of_the_bound_molecule_e": -0.35, "binding_energy_eV": {"r²SCAN+rVV10": -1.82, "rev-vdW-DF2": -1.76, "optB88-vdW": -2.03, "spread": "0.27 eV (15%)"}, "vibrations": "calculated"}, "fastest_reaction_by_r²SCAN+rVV10_at_250_C": {"doubts": ["Some of these results are doubtful; see the notes after them."], "sort": "scission of one of its C–H bonds on the face's metal atoms", "lengths_at_its_top_Å": {"C–H, parting": 1.69}, "bader_charge_of_the_gas's_atoms_at_its_end_e": -0.69, "vibrations": "calculated and estimated", "log10_prefactor_per_second_at_250_C": 12.3, "notes_on_the_results": {"doubts": ["By r²SCAN+rVV10 at 250 °C its H could return within a second, so its rate holds only if that H is carried off.", "Its product is only a shoulder just past the saddle, and no settled form of it was found.", "On its path the molecule comes near its periodic image, so the values include that contact."]}}, "other_reactions": [{"doubts": ["Some of these results are doubtful; see the notes after them."], "notes_on_the_results": {"doubts": ["One of its bonds parts where no saddle was located, so its saddle is that of another stage.", "On its path the molecule comes near its periodic image, so the values include that contact."]}}], "notes_on_the_results": {"doubts": ["The bound molecule comes within 2.7 Å of its periodic image, so its energy includes that contact.", "The bound molecule has a bond far longer than in the gas (Mn–C, by 91%), so it's only loosely called whole. Its binding, and the barriers that count from it, are those of a molecule that has already opened or partly come apart."]}}}, "inhibitor_on_the_clean_surfaces": {"TiN(100)": {"cell": "1.16 nm², 104 atoms before the gas, 3×3 k-points and 510 eV", "whole_molecule": {"held_by": "1 bond between its S and the face's Ti", "shortest_distances_Å": {"its S to the face's Ti": 2.68}, "bader_charge_of_the_bound_molecule_e": -0.04, "binding_energy_eV": {"r²SCAN+rVV10": -1.06, "rev-vdW-DF2": -0.93, "optB88-vdW": -1.07, "spread": "0.14 eV (13%)"}, "vibrations": "calculated", "desorption": {"log10_prefactor_per_second_at_250_C": 17.6, "log10_rate_constant_per_second": {"r²SCAN+rVV10": [6.0, 8.3, 9.8], "rev-vdW-DF2": [7.6, 9.6, 10.8], "optB88-vdW": [5.9, 8.2, 9.7], "spread": [1.7, 1.4, 1.1]}}}, "fastest_reaction_by_r²SCAN+rVV10_at_250_C": {"equation": "BuSH → SBu* + H*, by S–H scission, with the H going to the face's N", "doubts": ["Some of these results are doubtful; see the notes after them."], "sort": "scission of its S–H bond at the face's N", "lengths_at_its_top_Å": {"S–H, parting": 1.55, "H–N, forming": 1.45}, "bader_charge_of_the_gas's_atoms_at_its_end_e": -0.27, "vibrations": "calculated and estimated", "log10_prefactor_per_second_at_250_C": 13.4, "notes_on_the_results": {"doubts": ["By r²SCAN+rVV10 at 250 °C its H could return within a second, so its rate holds only if that H is carried off."]}}, "other_reactions": [{"equation": "BuSH → SBu* + H*, by S–H scission, on the face's metal atoms"}, {"equation": "BuSH → SH* + C₄H₉*"}]}, "Si₃N₄": {"cell": "1.16 nm², 105 atoms before the gas, 1×1 k-points and 510 eV", "whole_molecule": {"held_by": "1 hydrogen bond between its H and the face's N and 1 hydrogen bond between its S and the face's H", "shortest_distances_Å": {"its H to the face's N": 2.03, "its S to the face's H": 2.5}, "bader_charge_of_the_bound_molecule_e": -0.04, "binding_energy_eV": {"r²SCAN+rVV10": -0.77, "rev-vdW-DF2": -0.71, "optB88-vdW": -0.87, "HSE06-D3(BJ)": -0.88, "ωB97M-V": -0.77, "spread": "0.17 eV (22%)"}, "vibrations": "calculated", "desorption": {"log10_prefactor_per_second_at_250_C": 17.4, "log10_rate_constant_per_second": {"r²SCAN+rVV10": [9.4, 10.9, 11.9], "rev-vdW-DF2": [10.1, 11.5, 12.4], "optB88-vdW": [8.2, 9.9, 11.1], "HSE06-D3(BJ)": [8.0, 9.8, 11.0], "ωB97M-V": [9.4, 10.9, 11.9], "spread": [2.1, 1.7, 1.4]}}}, "fastest_reaction_by_r²SCAN+rVV10_at_250_C": {"equation": "NH₂* + BuSH → SBu* + NH₃", "sort": "condensation of its S–H with the face's N–H group", "lengths_at_its_top_Å": {"S–H, parting": 2.42, "H–N, forming": 1.02, "Si–S, forming": 2.84}, "reaction_energy_with_the_by_product_in_the_gas_eV": {"r²SCAN+rVV10": -0.19, "rev-vdW-DF2": -0.22, "optB88-vdW": -0.29, "HSE06-D3(BJ)": -0.34, "ωB97M-V": -0.2, "spread": "0.15 eV (79%)"}, "the_same_with_the_product_settled_to_a_lower_form_which_the_rates_do_not_use_eV": {"r²SCAN+rVV10": -0.32, "rev-vdW-DF2": -0.33, "optB88-vdW": -0.42, "HSE06-D3(BJ)": -0.46, "ωB97M-V": -0.36, "spread": "0.14 eV (44%)"}, "desorption_barrier_of_the_by_product_eV": {"r²SCAN+rVV10": 0.54, "rev-vdW-DF2": 0.51, "optB88-vdW": 0.57, "HSE06-D3(BJ)": 0.56}, "vibrations": "calculated", "log10_prefactor_per_second_at_250_C": 11.6}, "other_reactions": [{"equation": "BuSH → SBu* + H*, by S–H scission, opening one of the face's Si–N bonds", "notes_on_the_results": {"doubts": ["At 250 °C its product mostly falls back."]}}]}}, "inhibitor_layers": {"TiN(100)": {"form": "a layer of C₄H₉S from BuSH, held by S–Ti bonds (BuSH → C₄H₉S* + ½ H₂)", "doubts": ["Some of these results are doubtful; see the notes after them."], "molecules_in_the_cell": 10, "molecules_per_nm2": 5.6, "height_Å": 7.6, "bonds_to_the_face": {"S–Ti": {"for_each_molecule": 1.8, "mean_Å": 2.59}}, "share_of_the_face_hidden_from_above": 1.0, "widest_opening_from_above_Å": 0.1, "widest_opening_with_one_missing_Å": 0.3, "energy_of_adding_the_first_eV": {"r²SCAN+rVV10": -1.57, "rev-vdW-DF2": -1.33, "optB88-vdW": -1.49, "spread": "0.24 eV (15%)"}, "loss_by_heat": {"equation": "C₄H₉S* → C₄H₉* + S*", "doubts": ["Like thiolates on this face pass their alkyl to a neighbour's S, over far lower tops. No such path was calculated here, so the layer may go sooner than this.", "Some of these results are doubtful; see the notes after them."], "reaction_energy_eV": {"r²SCAN+rVV10": 2.25, "rev-vdW-DF2": 2.47, "optB88-vdW": 2.38, "spread": "0.22 eV (10%)"}, "vibrations": "calculated and estimated", "notes_on_the_results": {"doubts": ["By r²SCAN+rVV10 at 250 °C its product mostly falls back, so its rate of crossing is an upper limit on its decomposing by this path.", "A stretch of its way has no located saddle, and a higher one may lie there.", "In C₄H₉S* → C₄H₉* + S* nothing was followed to the gas. Its products lie where the path ended, which may be far above their lowest places. So the molecule may decompose nearly as fast as it crosses that top.", "The layer is crowded, in that its weakest molecule gains up to 0.6 eV less than a lone one in r²SCAN+rVV10. Any one molecule's loss can relieve that, so a fast loss may only thin the layer."]}}, "loss_by_H₂": {"equation": "C₄H₉S* + H₂ → BuSH + H* (one of its paths)", "doubts": ["Some of these results are doubtful; see the notes after them."], "vibrations": "calculated", "notes_on_the_results": {"doubts": ["A stretch of its way has no located saddle, and a higher one may lie there.", "This is of H₂'s binding. No bound state of the whole molecule was found.", "The layer is crowded, in that its weakest molecule gains up to 0.6 eV less than a lone one in r²SCAN+rVV10. Any one molecule's loss can relieve that, so a fast loss may only thin the layer."]}}, "notes_on_the_results": {"doubts": ["The program warned of the cell with 8 molecules (density in vacuum).", "The program warned of the cell with 10 molecules (density in vacuum).", "The program warned of the cell with 11 molecules (density in vacuum)."]}}, "Si₃N₄": {"height_Å": 4.0, "bonds_to_the_face": {"S–Si": {"for_each_molecule": 1.0, "mean_Å": 2.16}}, "share_of_the_face_hidden_from_above": 0.75, "widest_opening_with_one_missing_Å": 5.9, "face's_protons_left_in_the_cell": {"N–H": 9}, "energy_of_adding_the_first_eV": {"r²SCAN+rVV10": -0.42, "rev-vdW-DF2": -0.42, "optB88-vdW": -0.54, "HSE06-D3(BJ)": -0.61, "ωB97M-V": -0.45, "spread": "0.19 eV (45%)"}, "notes_on_the_results": {"doubts": ["By r²SCAN+rVV10 this form wouldn't be taken up in 100 s at 100 Pa and then stay for a second, between 100 and 300 °C, so the layer may not form."]}}}, "precursor_on_a_full_layer": {"Si₃N₄": "It wasn't calculated, since this layer isn't shown to stay at any of these temperatures, by any of the methods."}, "precursor_on_a_layer_with_one_molecule_missing": {"Si₃N₄": "It wasn't calculated, since this layer isn't shown to stay at any of these temperatures, by any of the methods."}, "run_times": {"about": "Measured hours of all the calculations that this pair draws on, most of which other records share. A card is a GPU.", "programs": ["dft", "dft", "PET-MAD-S 1.6.0", "simple-dftd3 1.7"], "r²SCAN+rVV10": {"core_hours": 3172.75}, "rev-vdW-DF2": {"core_hours": 187.54}, "optB88-vdW": {"core_hours": 239.94}, "HSE06-D3(BJ)": {"core_hours": 16.06, "card_hours": 0.07}, "ωB97M-V": {"core_hours": 39.43, "card_hours": 0.13}, "searches, and other runs": {"core_hours": 1064.09, "card_hours": 0.22}}}